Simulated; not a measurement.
{"formula": "Ti4Ni2Pt3", "space_group": "C2/m", "property": "Bader charges", "method": {"name": "r²SCAN, with Bader's analysis of the density", "program": "our DFT code", "known_error": "In our tests on over 100 crystals, our DFT code's and VASP's mean charges of an element differed by 0.01 e in the median, and by about 0.3 e at most, in perchlorates, where our DFT code's match a calculation with all the electrons."}, "notes": ["Sites are numbered by element in the order of the structure's list, and are given only where an element's atoms differ by 0.05 e or more.", "A Bader charge is not an oxidation state: in a salt it's usually smaller, and in an alloy it also counts how the atoms share the space.", "Our own script averages the atoms' charges, and gives any maximum of the density on a bond between two like atoms of a non-metal or metalloid to those atoms.", "Electrons between the atoms, as in an electride, count as an atom's unless the density has a maximum there.", "The values leave out spin–orbit coupling.", "The remaining notes are on the crystal's structure and ground state.", "r²SCAN can give a metal moments that are too large, or that the real one lacks, and can choose the wrong order."], "caution": "The crystal's structure or ground state is in some doubt; see the notes after the results.", "structure": {"cell": {"a": 8.627, "b": 3.806, "c": 8.219, "beta": 105.27}, "sites": [["Ti", "4i", 0.0218, 0, 0.3351], ["Ti", "4i", 0.3307, 0, 0.1096], ["Ni", "4i", 0.3347, 0, 0.7838], ["Pt", "2a", 0, 0, 0], ["Pt", "4i", 0.3358, 0, 0.4315]], "relaxed_in": "r²SCAN", "starting_structure": "a calculated one from the Alexandria database"}, "values": {"mean_charges_e": {"Ti": 1.4, "Ni": -0.52, "Pt": -1.52}, "charges_of_unlike_sites_e": {"Ti1": 1.49, "Ti2": 1.32, "Pt1": -1.92, "Pt2": -1.33}, "mean_basin_volumes_Å3": {"Ti": 9.7, "Ni": 13.9, "Pt": 21.1}}, "ground_state": {"method": "r²SCAN", "program": "our DFT code", "energy_above_hull_meV_per_atom": 91, "magnetic_order": "antiferromagnetic", "kind_of_order_is_decided_in_this_method": false}, "notes_on_the_results": {"notes": ["The remaining notes are on the crystal's structure and ground state.", "The magnetic order is undecided, since the lowest states are too close to rank with confidence."]}, "run_times": {"this_property": ["Our DFT code, r²SCAN single point with Bader charges (18 atoms, 384 k-points, spin-polarised): 1.7 min on 16 vCPUs (AMD EPYC)."]}}